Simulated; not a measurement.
{"formula": "C4H12Cu3N20", "space_group": "P-1", "property": "orbital make-up of the electronic states", "method": {"name": "r²SCAN+rVV10, with Löwdin's projections of the states", "program": "our DFT code", "known_error": "In our tests on 61 crystals, our DFT code and VASP agreed within 0.05 eV on a centre and 1 point on a share nine times in ten, but another choice of orbitals often changes a share by 10 to 60% of itself, and typically moves a centre by 0.1 eV, or by 0.3 for an early metal's d and 0.7 for a metal's p."}, "notes": ["Our DFT code projects the states on free atoms' orbitals, made orthogonal by Löwdin's method, and our own script averages over energy, so counts and shares are approximate.", "A shell's centre is the mean energy of the middle 80% of its filled states, over all its element's atoms, and its marks are the means around their 10% and 90% points. Its count includes its share of the bonds, so a formally empty shell has one too.", "What a shell has below the lowest energy that is counted, as in the 2s bands of N, O and F, is left out, so its count can be short.", "Energies are from the valence-band top, and states are counted down to −12 eV. A shell may have gaps between its marks, so its centre is a mean and needn't be a level. Weight in a distant band can pull a mark far out, and the centre too.", "The shares of the highest filled and the lowest empty state are means over any states that are degenerate with them. Those within 0.3 eV can differ, since a flatter band nearby can outweigh that state.", "The rest of the states lies in shells that aren't named, such as most elements' outer s, or in no orbital, as between the atoms. Most metals' empty p shells aren't projected on, so their neighbours' counts and shares take in part of that weight.", "The remaining notes are on the crystal's structure and ground state.", "r²SCAN makes azides too stable beside N₂. So an azide can seem stable though the real one would release energy by giving off N₂.", "Without a U, the gap in r²SCAN+rVV10 of a compound with moments on an open d shell can be several times too narrow.", "r²SCAN+rVV10 can choose the wrong magnetic order, or give one to a crystal that really has none."], "caution": "The crystal's structure or ground state is in some doubt; see the notes after the results.", "values": {"filled_shells": {"Cu 3d": {"electrons_per_atom": 9.3, "centre_eV": -2.37, "lower_mark_eV": -4.6, "upper_mark_eV": -0.8}, "C 2p": {"electrons_per_atom": 3.0, "centre_eV": -5.57, "lower_mark_eV": -8.3, "upper_mark_eV": -3.6}, "N 2p": {"electrons_per_atom": 3.3, "centre_eV": -5.37, "lower_mark_eV": -8.5, "upper_mark_eV": -0.8}, "H 1s": {"electrons_per_atom": 0.6, "centre_eV": -5.47, "lower_mark_eV": -9.4, "upper_mark_eV": -3.2}}, "shares_within_0.3_eV_of_the_valence_band_top_percent": {"N 2p": 61, "Cu 3d": 33, "H 1s": 1, "C 2p": 1, "the rest": 5}, "shares_within_0.3_eV_of_the_conduction_band_bottom_percent": {"Cu 3d": 48, "N 2p": 45, "the rest": 7}, "shares_of_the_highest_filled_state_percent": {"N 2p": 65, "Cu 3d": 28, "H 1s": 2, "C 2p": 1, "the rest": 4}, "shares_of_the_lowest_empty_state_percent": {"Cu 3d": 49, "N 2p": 44, "the rest": 7}}, "structure": {"cell": {"a": 8.272, "b": 10.148, "c": 10.852, "alpha": 99.62, "beta": 101.45, "gamma": 111.11}, "sites": [["Cu", "2i", 0.0531, 0.2165, 0.2011], ["Cu", "2i", 0.1112, 0.8976, 0.5722], ["Cu", "2i", 0.2703, 0.0758, 0.3841], ["C", "2i", 0.1022, 0.5126, 0.2183], ["C", "2i", 0.2186, 0.6531, 0.8541], ["C", "2i", 0.2848, 0.5165, 0.2809], ["C", "2i", 0.3462, 0.3841, 0.0985], ["N", "2i", 0.038, 0.6219, 0.7718], ["N", "2i", 0.0517, 0.9113, 0.3887], ["N", "2i", 0.0654, 0.1802, 0.704], ["N", "2i", 0.075, 0.8608, 0.0231], ["N", "2i", 0.12, 0.9637, 0.1073], ["N", "2i", 0.136, 0.2384, 0.4378], ["N", "2i", 0.1703, 0.0708, 0.1955], ["N", "2i", 0.1786, 0.265, 0.791], ["N", "2i", 0.1642, 0.9248, 0.7642], ["N", "2i", 0.1994, 0.7108, 0.5346], ["N", "2i", 0.2213, 0.3453, 0.5277], ["N", "2i", 0.2935, 0.3787, 0.2197], ["N", "2i", 0.2981, 0.0141, 0.8471], ["N", "2i", 0.3073, 0.4494, 0.611], ["N", "2i", 0.3384, 0.0648, 0.574], ["N", "2i", 0.3539, 0.7392, 0.5665], ["N", "2i", 0.3684, 0.8762, 0.2956], ["N", "2i", 0.4241, 0.0978, 0.9262], ["N", "2i", 0.4927, 0.2421, 0.4008], ["N", "2i", 0.4883, 0.0945, 0.6407], ["H", "2i", 0.0434, 0.6101, 0.6774], ["H", "2i", 0.0843, 0.5076, 0.1148], ["H", "2i", 0.0872, 0.6102, 0.2645], ["H", "2i", 0.2238, 0.6854, 0.9563], ["H", "2i", 0.2494, 0.5568, 0.8355], ["H", "2i", 0.2451, 0.3974, 0.0267], ["H", "2i", 0.3192, 0.7435, 0.8329], ["H", "2i", 0.3026, 0.5243, 0.3846], ["H", "2i", 0.3552, 0.2819, 0.0587], ["H", "2i", 0.3869, 0.3598, 0.2831], ["H", "2i", 0.3945, 0.6106, 0.2709], ["H", "2i", 0.477, 0.4756, 0.1176]], "relaxed_in": "r²SCAN+rVV10", "starting_structure": "a measured one from the Crystallography Open Database"}, "ground_state": {"method": "r²SCAN+rVV10", "program": "our DFT code", "energy_above_hull_meV_per_atom": 400, "magnetic_order": "antiferromagnetic"}, "notes_on_the_results": {"notes": ["The remaining notes are on the crystal's structure and ground state.", "The crystal's relaxation moved far from the starting structure.", "Its volume ends 7% smaller than in the measured structure from which it began. The calculation leaves out thermal and zero-point expansion."]}, "run_times": {"this_property": ["Our DFT code, r²SCAN+rVV10 single point with density of states (156 atoms, 48 k-points, 144-point k-mesh for the density of states, spin-polarised): 45 min on 32 vCPUs (Intel Xeon)."]}}